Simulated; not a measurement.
{"formula": "RbK2SbCl6", "space_group": "R3", "property": "band gap", "method": {"name": "HSE06, without phonons or spin–orbit coupling, but for the values that name the coupling", "program": "dft"}, "notes": ["The change that spin–orbit coupling makes to the gap is from HSE06 made self-consistent with it.", "Coordinates of k are in the reciprocal axes of the conventional cell."], "structure": {"cell": {"a": 7.746, "c": 19.252}, "sites": [["Rb", "3a", 0, 0, 0], ["K", "3a", 0, 0, 0.211], ["K", "3a", 0, 0, 0.7259], ["Sb", "3a", 0, 0, 0.5128], ["Cl", "9b", 0.0037, 0.7384, 0.5975], ["Cl", "9b", 0.0492, 0.3432, 0.109]], "relaxed_in": "r²SCAN+rVV10", "starting_structure": "a calculated one from the Alexandria database"}, "values": {"band_gap_eV": 4.53, "gap_type": "direct", "valence_top_at": "zone-boundary point k = (0, 0, 1.5)", "conduction_bottom_at": "zone-boundary point k = (0, 0, 1.5)", "least_direct_gap_eV": 4.53, "band_gap_with_spin_orbit_eV": 4.26, "gap_type_with_spin_orbit": "indirect, but nearly direct", "least_direct_gap_with_spin_orbit_eV": 4.28}, "ground_state": {"method": "r²SCAN+rVV10", "program": "dft", "energy_above_hull_meV_per_atom": 46, "band_gap_eV": 3.95, "band_gap_with_spin_orbit_eV": 3.69, "magnetic_order": "none"}, "notes_on_the_results": {"on_the_method": {"known_error": "In our tests on ten ionic halides to which it gave 4 to 6 eV, HSE06 was 1.1 to 2.6 eV narrower than the measured band gap."}}, "run_times": {"this_property": ["HSE06 single point with band energies, 2 runs (10 atoms, 16 k-points): 23 s (bands at 2 k-points) and 51 s (bands at 4 k-points) on 16 vCPUs (Intel Xeon).", "HSE06+SOC single point with band energies (10 atoms, 16 k-points, bands at 2 k-points): 3.3 min on 16 vCPUs (Intel Xeon).", "Together these used 72 vCPU-minutes."]}}